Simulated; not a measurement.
{"material": "amorphous Si₈₀Y₁₄Mg₆ oxynitride with 50% N", "nominal_atomic_percent": {"Mg": 2.4, "N": 29.97, "O": 29.97, "Si": 32.05, "Y": 5.61}, "how_its_cells_were_made": "The learned potential PET-MAD-S 1.6 cooled 6 melts of about 99 atoms (starting temperature 3700 to 4300 K) at 81 to 95 K/ps, with its pressure corrected to DFT's, to 45% of their starting temperature, and then to 300 K in a few ps. VASP, in r²SCAN+rVV10 without spin, then relaxed each glass's atoms and volume at 0 K. Springs kept the hot anions from pairing. So fast a quench leaves more disorder than a real glass has, and the composition may really crystallise or unmix.", "cells": 6, "density": {"method": "The volume that VASP's r²SCAN+rVV10 gave after the learned potential's quench.", "known_error": "It was 4% from the measured density (root mean square) in 45 oxide glasses and dense films.", "g_per_cm3": 3.19}, "thermal_conductivity": {"method": "Calculated by the harmonic theory of Allen and Feldman, in r²SCAN+rVV10 without spin, by our plane-wave PAW DFT code. That relaxed each cell's atoms again at its volume, to 0.003 eV/Å, and found its force constants by perturbation theory, at 500 eV and Γ. They were interpolated to 4×4×4 wavevectors, with the long-ranged forces of the Born charges. A mode's diffusivity sums its couplings to the others by the heat flux, and we gave that sum's delta function a Gaussian's standard deviation of 1.5 to 1.6 meV, which is four spacings of the lower half of the modes. The modes have Bose–Einstein statistics, and the structure is frozen at every temperature. Anharmonicity, the long free paths of sound waves, any electrons' heat and a film's interfaces are left out.", "known_error": "It usually reads low, and it failed its check on films. For about 55 bulk oxide glasses at room temperature, it gave a median 0.8 of the measured value, and 0.65 to 1.1 for eight in ten. About a quarter of those were measured as diffusivities, which we multiplied by our own heat capacities. For 19 oxide and nitride films the median was 0.8 too, but that range was 0.5 to 1.6, and it predicted the changes between one laboratory's films no better than assuming none. In–Zn and In–Ga–Zn oxides read 0.45 to 0.75, and no oxide of Hf or Zr could be checked. Other temperatures are nearly unchecked, and the cold values can be much lower still, as Si₃N₄'s was at 100 K.", "numerical_tests": "In tests on three to fourteen oxide cells each, other k-points, a higher cutoff or HSE06 moved the value at 300 K by under 2%. Twice the atoms moved Al₂O₃'s by 2%, and SiO₂'s by −1 ± 8%. VASP's force constants, with our own sum, agreed within 3% in two cells.", "at_300_k_w_per_m_k": 0.997, "its_standard_error_over_the_cells": 0.02, "by_cell_at_300_k_w_per_m_k": {"1": 0.977, "2": 1.06, "3": 0.957, "4": 1.02, "5": 0.968, "6": 1.01}, "thermal_diffusivity_at_300_k_mm2_per_s": 0.491, "by_temperature_w_per_m_k": {"100 K": 0.42, "150 K": 0.633, "200 K": 0.791, "250 K": 0.909, "300 K": 0.997, "400 K": 1.12, "500 K": 1.19, "600 K": 1.24}}, "minimum_thermal_conductivity": {"method": "Cahill and Pohl's formula, for comparison, with the speeds of sound from Voigt's averages of VASP's r²SCAN+rVV10 elastic constants. For those a learned potential proposed how the ions follow a strain.", "known_error": "For about 75 oxides and nitrides, the value at 300 K was a median 1.0 times the measured one, and 0.7 to 1.6 for eight in ten. Such cells' Young's moduli average about a fifth under the measured ones, so the speeds are probably a tenth low.", "longitudinal_and_transverse_speeds_km_per_s": [7.56, 4.21], "at_300_k_w_per_m_k": 1.3, "at_high_temperature_w_per_m_k": 1.7}, "thermodynamics": {"method": "Our harmonic sums over the same r²SCAN+rVV10 modes of our DFT code, at constant volume.", "known_error": "They weren't checked against measurements. They leave out anharmonicity, expansion, the glass transition and the configurational entropy.", "heat_capacity_j_per_g_k": {"100 K": 0.201, "150 K": 0.336, "200 K": 0.453, "250 K": 0.553, "300 K": 0.636, "400 K": 0.759, "500 K": 0.84, "600 K": 0.894}, "vibrational_entropy_at_300_k_j_per_k_and_mole_of_atoms": 13.1, "zero_point_energy_mev_per_atom": 101.0}, "vibrations": {"method": "Our sums over the same harmonic r²SCAN+rVV10 modes and Allen–Feldman diffusivities of our DFT code, with the cells pooled. A participation ratio is 1 where all atoms share a mode's energy equally.", "known_error": "They weren't checked against measurements. In four cells of various glasses, VASP's wavenumbers agreed within about 5 cm⁻¹ (root mean square). So small a cell describes the lowest band poorly, and overstates a localised mode's participation ratio.", "columns": ["per cent of the modes", "their mean diffusivity in mm²/s", "per cent of the conductivity at 300 K", "their mean participation ratio at Γ", "per cent of the infrared intensity at Γ, by the Born charges of every cell"], "by_wavenumber_per_cm": {"0 to 100": [3.6, 0.952, 11.5, 0.16, 0.4], "100 to 200": [11.4, 0.652, 23.9, 0.33, 1.6], "200 to 300": [12.5, 0.553, 20.8, 0.46, 2.4], "300 to 400": [12.9, 0.516, 17.9, 0.47, 4.5], "400 to 500": [12.2, 0.428, 12.2, 0.45, 8.3], "500 to 600": [8.3, 0.339, 5.6, 0.39, 5.9], "600 to 700": [6.6, 0.244, 2.6, 0.3, 5.7], "700 to 800": [7.2, 0.197, 1.8, 0.26, 10.7], "800 to 900": [7.3, 0.196, 1.4, 0.21, 20.4], "900 to 1000": [7.5, 0.204, 1.2, 0.18, 20.6], "1000 to 1100": [6.2, 0.246, 0.9, 0.17, 11.8], "1100 to 1200": [3.1, 0.196, 0.3, 0.08, 4.9], "1200 to 1300": [0.9, 0.079, 0.0, 0.03, 2.1], "1300 to 1400": [0.2, 0.03, 0.0, 0.02, 0.6]}}, "dielectric_response": {"method": "Perturbation theory in r²SCAN+rVV10 by our DFT code, on a shifted 2×2×2 mesh, with the ions' part from the harmonic modes at Γ. One soft mode can dominate that part in a cell, so these are medians over every cell.", "known_error": "These weren't themselves checked against measurements. In 356 oxide cells both constants were a median 2% above those of a method in VASP, whose static constant erred by about 25% against measured oxides. That one was 1.6 to 1.8 times too high for five of nine films with much La or Zr, and only 0.4 to 0.6 of the four highest measured constants, those of Nb₂O₅, SrTa₂O₆, LaLuO₃ and a bismuth borate.", "electronic_dielectric_constant": 3.4, "static_dielectric_constant": 8.98, "mean_born_charges_e": {"Mg": 2.09, "N": -2.29, "O": -1.98, "Si": 3.2, "Y": 3.66}}, "run_times": ["r²SCAN+rVV10 relaxation, perturbation theory with a field and Allen–Feldman sums in our DFT code, 6 runs (97 to 100 atoms): 346 to 468 s each on 16 vCPUs (AMD EPYC)."]}